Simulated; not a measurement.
{"formula": "Rb2UGeTe4", "space_group": "P2/m", "property": "magnetic ground state among collinear orders", "method": {"name": "r²SCAN+rVV10", "program": "dft", "known_error": "On compounds of Ce, Yb and the actinides in our tests, it told rightly whether a magnet has a net moment or is an antiferromagnet in 29 of 41, and gave moments to 30 of 43 that have no magnetic order. Its competing phases and elements may have used any of our builds. Put on one zero, their energies agreed within 0.13 meV per atom in nine of ten, but about one magnetic run in fifty ended in another state."}, "notes": ["The moments are spins alone, and a site's is that within a sphere whose radius is about 0.4 of its atom's shortest bond.", "A label such as Te1 counts that element's sites, in the structure's order.", "The values with spin–orbit coupling rest on a further run, with no atom moved and the spins started along c. All the others leave it out. A small change in an actinide's spin doesn't show that the coupling matters little.", "A partly filled 5f shell has several states in r²SCAN, and a calculation can end in one that is up to 0.1 eV per atom above the lowest, with another gap and another ranking of the magnetic orders.", "The moments on uranium are the spins alone, without the orbital moment, which opposes the spin and is usually as large or larger. The real moments on uranium, and their order, may be quite different, or they may vanish.", "The ground state's two gaps alone don't show whether spin–orbit coupling has inverted the bands.", "With spin–orbit coupling a gap in r²SCAN+rVV10 is usually too narrow, unless the bands are inverted, so it needn't be nearer the real one than the gap without."], "caution": "Some of these results are doubtful; see the notes after them.", "values": {"magnetic_order": "antiferromagnetic", "kind_of_order_is_decided_in_this_method": true, "net_moment_μB_per_formula_unit": 0.0, "site_moments_μB": {"U": [2.16, -2.16], "Te1": [0.05, -0.05], "Te2": [0.06, -0.06]}, "with_spin_orbit": {"sizes_of_spin_moments_μB": {"U": 2.02}}, "without_it_on_the_same_k_points": {"sizes_of_spin_moments_μB": {"U": 2.16}}, "list_of_orders": [{"order": "the ground state's order (spins opposed in none of the U–U pairs at 4.52 Å, all at 7.77 Å and all at 8.69 Å)", "energy_meV_per_magnetic_atom": -1.5}, {"order": "spins opposed in none of the U–U pairs at 4.52 Å, none at 7.77 Å and all at 8.69 Å", "energy_meV_per_magnetic_atom": -0.1}, {"order": "parallel spins", "energy_meV_per_magnetic_atom": 0}, {"order": "spins opposed in half of the U–U pairs at 4.52 Å, half at 7.77 Å and all at 8.69 Å", "energy_meV_per_magnetic_atom": 0.3}, {"order": "spins opposed in all of the U–U pairs at 4.52 Å, none at 7.77 Å and all at 8.69 Å", "energy_meV_per_magnetic_atom": 7.5}]}, "structure": {"cell": {"a": 7.774, "b": 4.516, "c": 8.69, "beta": 107.04}, "sites": [["Rb", "1a", 0, 0, 0], ["Rb", "1e", 0.5, 0.5, 0], ["U", "1f", 0, 0.5, 0.5], ["Ge", "1g", 0.5, 0, 0.5], ["Te", "2m", 0.2368, 0, 0.6982], ["Te", "2n", 0.2678, 0.5, 0.308]], "relaxed_in": "r²SCAN+rVV10", "starting_structure": "a calculated one from the Alexandria database"}, "ground_state": {"method": "r²SCAN+rVV10", "program": "dft", "energy_above_hull_meV_per_atom": 50}, "notes_on_the_results": {"notes": ["By their coarse meshes of k-points, the list's energies can be several meV off.", "Spins are parallel out to 4.52 Å, and opposed in all of the U–U pairs at 7.77 Å and in all at 8.69 Å. The spins form alternating (1 0 −1) layers, 6.6 Å apart.", "This is the lowest state found from ten collinear starts. The list's distances and energies, per U, are from rougher runs with fewer k-points, on the structure relaxed from parallel spins. With the full k-points, and relaxed only where that promised a gain, this state lies 1.4 meV per U below parallel spins. Relaxing this order promised next to no gain, so its structure is the one to which the parallel start relaxed. The list leaves out further states, from +7.5 up.", "In r²SCAN+rVV10, a gap as narrow as this crystal's is often half the real one, or less."]}}